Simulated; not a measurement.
{"formula": "Dy2O3", "space_group": "Ia-3", "property": "band gap under pressure", "method": {"name": "r²SCAN, from cells of slightly less and more volume with the shape and atoms relaxed, at 0 K", "program": "our DFT code", "known_error": "In our tests of r²SCAN on nine mostly stiff crystals without moments, the gap's dE/d ln V was on average 1.0 eV from the measured one and its dE/dP 7 meV per GPa, though a soft crystal's error per GPa can be many times that; none of those tests used our PAW files with 4f in the core."}, "notes": ["With 4f held in the core, the band edges are those of the other electrons, and the real crystal may have a 4f level between them.", "The remaining notes are on the crystal's structure and ground state.", "Dy is calculated as trivalent, with its 4f electrons held in the core, so their moment and levels are left out. Its PAW file is pslibrary's, regenerated with an added f projector that was set by agreement with VASP.", "The gap in r²SCAN is usually too narrow, but the 4f levels that are left out, above all Pr's and Tb's, can really lie inside a wide gap, and make the real one narrower still."], "caution": "The crystal's structure or ground state is in some doubt; see the notes after the results.", "structure": {"cell": {"a": 10.598}, "sites": [["Dy", "8a", 0, 0, 0], ["Dy", "24d", 0.2825, 0, 0.25], ["O", "48e", 0.0986, 0.141, 0.6295]], "relaxed_in": "r²SCAN", "starting_structure": "a calculated one from the Materials Project"}, "values": {"gap_slope_with_pressure_meV_per_GPa": 26.0, "gap_slope_with_log_volume_eV": -4.07, "least_direct_gap_slope_with_log_volume_eV": -4.28, "hydrostatic_bulk_modulus_GPa": 156}, "measured": ["The measured bulk modulus is 150.6 GPa, extrapolated to zero porosity, at room temperature, by sonic resonance, on polycrystals (quoted by Munro, NISTIR 6853, 2002).", "Crystals usually soften as they warm, so a modulus that is measured at room temperature tends to lie below the true one at 0 K.", "Measured: bulk modulus 149.51 GPa (Mn2O3 type, polycrystal, 298 K, isothermal, resonance).", "Measured: bulk modulus 150 GPa (293 K)."], "ground_state": {"method": "r²SCAN", "program": "our DFT code", "energy_above_hull_meV_per_atom": 0, "band_gap_eV": 4.5, "magnetic_order_without_4f_moments": "none"}, "notes_on_the_results": {"notes": ["With 2% less and more volume (steps of 0.02 in ln V), and the shape and atoms relaxed, the pressure changes by +3.26 and −2.98 GPa, which is a bulk modulus of 156 GPa.", "The r²SCAN gap changes by +82 meV when squeezed and by −81 meV when stretched, so dE/d ln V is −4.07 eV and dE/dP is 26.0 meV per GPa.", "The least direct gap changes by +86 meV when squeezed and by −85 meV when stretched, so its dE/d ln V is −4.28 eV and its dE/dP is 27.4 meV per GPa.", "The remaining notes are on the crystal's structure and ground state.", "Only estimates put some other structures of this formula higher, so one may still be lower. They rest partly on a stored DFT result in VASP's r²SCAN+rVV10, shifted by a fit to the scale of our DFT code's r²SCAN, and partly on a structure that a learned potential relaxed, and DFT didn't."]}, "run_times": {"this_property": ["Our DFT code, r²SCAN relaxation in a fixed cell, 3 runs (40 atoms, 4×4×4 k-mesh): from 13 s to 19 s (both of those: 4 steps) on 16 vCPUs (AMD EPYC), summing to 46 s.", "Our DFT code, r²SCAN single point with band energies, 3 runs (40 atoms, 3×3×3 k-mesh, bands at 7 k-points): 8 to 10 s each on 16 vCPUs (AMD EPYC), summing to 27 s.", "Together these used 19 vCPU-minutes."]}}